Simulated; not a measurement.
{"formula": "La2NbO5", "space_group": "Pnma", "property": "Bader charges", "method": {"name": "r²SCAN, with Bader's analysis of the density", "program": "our DFT code", "known_error": "In our tests on over 100 crystals, our DFT code's and VASP's mean charges of an element differed by 0.01 e in the median, and by about 0.3 e at most, in perchlorates, where our DFT code's match a calculation with all the electrons."}, "notes": ["Sites are numbered by element in the order of the structure's list, and are given only where an element's atoms differ by 0.05 e or more.", "A Bader charge is not an oxidation state: in a salt it's usually smaller, and in an alloy it also counts how the atoms share the space.", "Our own script averages the atoms' charges, and gives any maximum of the density on a bond between two like atoms of a non-metal or metalloid to those atoms.", "Electrons between the atoms, as in an electride, count as an atom's unless the density has a maximum there.", "The remaining notes are on the crystal's structure and ground state.", "Without a U, r²SCAN can turn an insulating oxide or halide with moments into a metal.", "r²SCAN can give a metal moments that are too large, or that the real one lacks, and can choose the wrong order."], "caution": "The crystal's structure or ground state is in some doubt; see the notes after the results.", "values": {"mean_charges_e": {"La": 2.15, "Nb": 2.38, "O": -1.34}, "charges_of_unlike_sites_e": {"O1": -1.34, "O2": -1.35, "O3": -1.33, "O4": -1.3, "O5": -1.38}, "mean_basin_volumes_Å3": {"La": 18.9, "Nb": 15.6, "O": 14.9}}, "structure": {"cell": {"a": 11.217, "b": 3.98, "c": 11.443}, "sites": [["La", "4c", 0.0984, 0.25, 0.2218], ["La", "4c", 0.1278, 0.25, 0.5717], ["Nb", "4c", 0.1832, 0.25, 0.881], ["O", "4c", 0.0397, 0.25, 0.7915], ["O", "4c", 0.2333, 0.25, 0.0442], ["O", "4c", 0.2633, 0.25, 0.3826], ["O", "4c", 0.2818, 0.25, 0.7382], ["O", "4c", 0.4969, 0.25, 0.0964]], "relaxed_in": "r²SCAN", "starting_structure": "a calculated one from the Alexandria database"}, "ground_state": {"method": "r²SCAN", "program": "our DFT code", "energy_above_hull_meV_per_atom": 91, "magnetic_order": "ferromagnetic", "kind_of_order_is_decided_in_this_method": false}, "notes_on_the_results": {"notes": ["The remaining notes are on the crystal's structure and ground state.", "The magnetic order is undecided, since the lowest states are too close to rank with confidence."]}, "run_times": {"this_property": ["Our DFT code, r²SCAN single point with Bader charges (32 atoms, 162 k-points, spin-polarised): 2.0 min on 16 vCPUs (AMD EPYC)."]}}